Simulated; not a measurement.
{"material": "YIr on InGaAs₂(110)", "family": "metallic compounds on III–V and II–VI semiconductors", "design": {"semiconductor": "InGaAs2", "face": "(110)", "contact": "YIr"}, "name": "YIr on InGaAs₂(110)", "semiconductor": "InGaAs2", "semiconductor_face": "(110)", "contact": "YIr", "contact_structure": "relaxed from COD 1523282", "contact_space_group": "Pm-3m", "spin": "none, so any magnetic order is left out", "terminating_element": null, "segregated_element": null, "method": "Periodic cells of alternating semiconductor and contact, each with two interfaces and its own orientation of the contact, which takes the strain. The learned potential PET-MAD chose each cell's endings and arrangement. Our DFT code then relaxed all but the semiconductor's middle in r²SCAN (with that build's own PAW datasets, at 570 eV). That build's own runs of the bulk crystals set its energies and levels against tables of the crystals' lattices, energies of formation and HSE06 band edges. Those tables and the comparison with measurements were made beforehand, with older builds of our DFT code. A barrier joins r²SCAN's Fermi level to the bulk's HSE06 band edges through the electrostatic potential in that middle, with spin–orbit coupling in the valence edge. It and the interface energy are means of the cell's two interfaces. The interface energy is against the bulk semiconductor and the strained contact, whose strain energy is the learned potential's, at the chemical potentials given, which are in the middle of any range that is left free, and against the pure element for any added atoms. That with no reservoir has each cell at the potentials that favour it least, of those that the two crystals allow with the difference between the two mixed elements held as given. A relaxation has settled once its forces are under 0.12 eV/Å and the next step promises under 0.03 eV, or once they are under 0.35 eV/Å and two steps have gained under 0.03 eV.", "check_against_measurements": {"summary": "This method failed its comparison with measurements on such contacts. Against 47 published barriers of cleanly laid contacts on III–V crystals, nearly all pure metals and two on an antimony-covered face, it was 0.30 eV off (root mean square), and 0.19 eV too low on average. The difference between two contacts on one crystal was 0.22 eV off, which is worse than the 0.17 eV of predicting none, though the difference between two semiconductors under one metal did beat that. These compounds, the ordered alloys and interface energies are unchecked. So these values are this method's, and aren't known to be a real contact's.", "properties": {}}, "notes": ["arsenic's chemical potential is against its layers as r²SCAN relaxed them, which lie much further apart than in grey arsenic", "every interface is clean and at 0 K; the search lets the outer 3 to 4 Å of each crystal mix, which for a reactive metal can take up most or all of the contact, as that may be only 11 Å thick", "the search is short and can miss the lowest arrangement, and the barriers have no image lowering or band bending", "the k-mesh is shifted to leave out the zone's centre, so states at a band's very edge aren't sampled; a negative barrier means that the Fermi level lies in the band, and its size is rough", "VASP supplied the band edges' small steps from the k-mesh to the true extrema, and the spin–orbit shift", "the two mixed elements' chemical potentials differ as the energies of formation of InAs and GaAs do, or as nearly as the contact allows", "InGaAs₂ is an ordered crystal, which stands for the alloy with equal parts"], "caution": "Some of these results are doubtful; see the notes after them.", "electron_barrier_eV": -0.34, "hole_barrier_eV": 0.85, "hse06_band_gap_eV": 0.52, "interface_energy_J_per_m2": -0.37, "interface_energy_with_no_reservoir_J_per_m2": 0.63, "values_are": "means over the cells", "cells_without_a_result": 0, "barrier_standard_error_eV": 0.11, "barrier_standard_error_is": "from these cells' scatter", "chemical_potentials_against_the_elements_eV": {"In": -0.36, "Ga": -0.49, "As": -0.36, "Y": -0.88, "Ir": -0.88}, "cells": [{"contact_face": "(110)", "contact_strains_percent": [0.1, -0.7], "area_angstrom2": 49.2, "formula": "As26Ga12In12Ir13Y19", "electron_barrier_eV": -0.23, "hole_barrier_eV": 0.75, "interface_energy_J_per_m2": -0.42, "rough_electron_barriers_at_the_semiconductors_upper_and_lower_faces_from_the_field_in_its_middle_eV": [-0.17, -0.28], "k_mesh": [4, 4, 1], "largest_force_eV_per_angstrom": 0.077, "relaxation_settled": true, "thickest_mixed_layer_angstrom": 2.2, "contact_atoms": 32, "contact_atoms_over_3.6_angstrom_from_the_semiconductors": 16, "structure_from_the_learned_potential": {"lattice_angstrom": [[0.0, 5.92, 0.0], [-8.308, 0.0, 0.0], [-3.616, -2.372, 39.776]], "species": ["Y", "Ir", "Ir", "Y", "Ir", "Y", "As", "In", "Y", "Y", "As", "Y", "Ga", "As", "Ga", "As", "As", "As", "In", "In", "Ga", "Ga", "As", "As", "As", "In", "As", "In", "Ga", "As", "Ga", "As", "As", "In", "As", "In", "Ga", "As", "Ga", "As", "As", "In", "As", "In", "Ga", "As", "Ga", "As", "As", "In", "As", "In", "Ga", "As", "Ga", "As", "Y", "As", "In", "As", "Y", "Y", "Ir", "Y", "Ir", "Y", "Y", "Ir", "Y", "Ir", "Y", "Ir", "Y", "Ir", "Y", "Ir", "Y", "Ir", "Y", "Ir", "Y", "Ir"], "cartesian_positions_angstrom": [[-6.617, 1.129, -17.071], [-3.869, 5.87, -16.958], [-6.511, 4.153, -16.96], [-3.746, 2.993, -16.788], [-1.067, 1.986, -16.8], [-0.934, 4.902, -16.707], [-5.844, 2.81, -14.842], [-2.7, 0.727, -14.69], [-5.68, 5.616, -14.359], [-0.145, 2.344, -13.969], [-0.279, 5.234, -13.737], [-4.126, 2.84, -12.592], [-4.096, 5.723, -11.698], [-6.299, 1.356, -11.583], [-0.079, 5.873, -11.363], [-2.003, 1.501, -11.447], [-4.147, 4.603, -9.414], [0.017, 4.522, -9.324], [-6.189, 2.939, -9.397], [-2.098, 2.977, -9.278], [-4.164, 5.919, -7.253], [-8.291, 5.923, -7.259], [-6.222, 1.375, -7.3], [-2.076, 1.341, -7.26], [-4.154, 4.557, -5.193], [-6.231, 2.96, -5.193], [-8.308, 4.557, -5.193], [-2.077, 2.96, -5.193], [-4.154, 0.0, -3.116], [-6.231, 1.363, -3.116], [-8.308, 0.0, -3.116], [-2.077, 1.363, -3.116], [-4.154, 4.557, -1.038], [-6.231, 2.96, -1.038], [-8.308, 4.557, -1.038], [-2.077, 2.96, -1.038], [-4.154, 0.0, 1.038], [-6.231, 1.363, 1.038], [-8.308, 0.0, 1.038], [-2.077, 1.363, 1.038], [-4.154, 4.557, 3.116], [-6.231, 2.96, 3.116], [-8.308, 4.557, 3.116], [-2.077, 2.96, 3.116], [-4.154, 0.0, 5.193], [-6.231, 1.363, 5.193], [-8.308, 0.0, 5.193], [-2.077, 1.363, 5.193], [-4.171, 4.585, 7.24], [-2.049, 2.996, 7.161], [-8.28, 4.664, 7.399], [-6.28, 2.979, 7.287], [-4.207, 6.161, 9.149], [-1.971, 1.4, 9.38], [-7.852, 6.128, 9.723], [-6.02, 1.787, 9.601], [-1.563, 4.24, 10.11], [-4.226, 4.739, 11.193], [-2.483, 1.198, 12.13], [-0.128, 3.002, 12.443], [-5.59, 2.651, 12.515], [-7.777, 5.895, 12.995], [-5.028, 5.894, 13.281], [-2.479, 4.255, 13.458], [-6.07, 1.562, 15.46], [-0.42, 2.518, 15.48], [-3.329, 0.747, 15.554], [-0.592, 5.488, 15.585], [-5.978, 4.503, 15.592], [-3.24, 3.577, 15.887], [-1.843, 4.567, 18.062], [-1.866, 1.591, 17.998], [-7.387, 0.568, 17.983], [-7.4, 3.519, 17.963], [-4.674, 2.537, 18.075], [-4.638, 5.496, 18.044], [-0.46, 2.541, 20.4], [-0.43, 5.539, 20.464], [-6.009, 4.522, 20.512], [-6.015, 1.567, 20.526], [-3.28, 0.618, 20.448], [-3.268, 3.51, 20.501]]}, "structure_relaxed_in_r2scan": {"lattice_angstrom": [[0.0, 5.92, 0.0], [-8.308, 0.0, 0.0], [-3.596, -2.342, 39.844]], "species": ["Y", "Ir", "Ir", "Y", "Ir", "Y", "As", "In", "Y", "Y", "As", "Y", "Ga", "As", "Ga", "As", "As", "As", "In", "In", "Ga", "Ga", "As", "As", "As", "In", "As", "In", "Ga", "As", "Ga", "As", "As", "In", "As", "In", "Ga", "As", "Ga", "As", "As", "In", "As", "In", "Ga", "As", "Ga", "As", "As", "In", "As", "In", "Ga", "As", "Ga", "As", "Y", "As", "In", "As", "Y", "Y", "Ir", "Y", "Ir", "Y", "Y", "Ir", "Y", "Ir", "Y", "Ir", "Y", "Ir", "Y", "Ir", "Y", "Ir", "Y", "Ir", "Y", "Ir"], "cartesian_positions_angstrom": [[-6.627, 1.109, -17.097], [-3.901, 5.85, -16.987], [-6.542, 4.142, -16.988], [-3.773, 2.971, -16.854], [-1.07, 1.996, -16.817], [-0.96, 4.913, -16.74], [-5.856, 2.816, -14.862], [-2.737, 0.74, -14.72], [-5.659, 5.617, -14.368], [-0.18, 2.367, -14.018], [-0.24, 5.285, -13.774], [-4.094, 2.815, -12.64], [-4.106, 5.712, -11.667], [-6.261, 1.362, -11.555], [-0.063, 5.89, -11.384], [-2.008, 1.494, -11.415], [-4.137, 4.608, -9.372], [0.023, 4.531, -9.329], [-6.182, 2.943, -9.398], [-2.086, 2.977, -9.277], [-4.165, 5.916, -7.26], [-8.287, 5.924, -7.272], [-6.223, 1.379, -7.289], [-2.074, 1.34, -7.247], [-4.154, 4.557, -5.193], [-6.231, 2.96, -5.193], [-8.308, 4.557, -5.193], [-2.077, 2.96, -5.193], [-4.154, 0.0, -3.116], [-6.231, 1.363, -3.116], [-8.308, 0.0, -3.116], [-2.077, 1.363, -3.116], [-4.154, 4.557, -1.038], [-6.231, 2.96, -1.038], [-8.308, 4.557, -1.038], [-2.077, 2.96, -1.038], [-4.154, 0.0, 1.038], [-6.231, 1.363, 1.038], [-8.308, 0.0, 1.038], [-2.077, 1.363, 1.038], [-4.154, 4.557, 3.116], [-6.231, 2.96, 3.116], [-8.308, 4.557, 3.116], [-2.077, 2.96, 3.116], [-4.154, 0.0, 5.193], [-6.231, 1.363, 5.193], [-8.308, 0.0, 5.193], [-2.077, 1.363, 5.193], [-4.149, 4.586, 7.237], [-2.038, 2.977, 7.191], [-8.286, 4.67, 7.364], [-6.266, 3.003, 7.293], [-4.211, 6.15, 9.164], [-1.968, 1.394, 9.403], [-7.87, 6.084, 9.687], [-6.043, 1.762, 9.57], [-1.649, 4.248, 10.146], [-4.336, 4.688, 11.191], [-2.501, 1.137, 12.164], [-0.194, 2.943, 12.374], [-5.684, 2.615, 12.461], [-7.824, 5.81, 12.967], [-5.052, 5.914, 13.277], [-2.557, 4.195, 13.414], [-6.025, 1.607, 15.502], [-0.375, 2.524, 15.433], [-3.297, 0.753, 15.539], [-0.553, 5.477, 15.599], [-5.97, 4.53, 15.57], [-3.215, 3.607, 15.883], [-1.822, 4.571, 18.073], [-1.823, 1.598, 17.986], [-7.363, 0.585, 17.989], [-7.372, 3.544, 17.982], [-4.639, 2.56, 18.091], [-4.613, 5.517, 18.039], [-0.451, 2.548, 20.416], [-0.425, 5.534, 20.472], [-5.995, 4.535, 20.522], [-5.995, 1.58, 20.551], [-3.257, 0.644, 20.458], [-3.253, 3.543, 20.52]]}}, {"contact_face": "(100)", "contact_strains_percent": [5.9, -0.5], "area_angstrom2": 73.8, "formula": "As40Ga15In18Ir24Y32", "electron_barrier_eV": -0.44, "hole_barrier_eV": 0.96, "interface_energy_J_per_m2": -0.33, "k_mesh": [4, 4, 1], "largest_force_eV_per_angstrom": 0.105, "relaxation_settled": true, "thickest_mixed_layer_angstrom": 3.6, "contact_atoms": 56, "contact_atoms_over_3.6_angstrom_from_the_semiconductors": 35, "structure_from_the_learned_potential": {"lattice_angstrom": [[4.154, 5.92, 0.0], [-8.308, 5.92, 0.0], [-2.703, -1.701, 42.177]], "species": ["Ir", "Ir", "Ir", "Ir", "Ir", "Ir", "Y", "As", "Y", "Y", "Y", "Y", "As", "As", "As", "Y", "Y", "As", "As", "As", "In", "In", "In", "Ga", "Ga", "Ga", "As", "As", "As", "As", "In", "As", "In", "As", "In", "Ga", "As", "Ga", "As", "Ga", "As", "As", "In", "As", "In", "As", "In", "Ga", "As", "Ga", "As", "Ga", "As", "As", "In", "As", "In", "As", "In", "Ga", "As", "Ga", "As", "Ga", "As", "As", "As", "As", "In", "In", "In", "Ga", "Ga", "Ga", "As", "As", "As", "As", "As", "In", "In", "Y", "As", "In", "As", "As", "As", "Y", "Y", "Y", "Y", "Y", "Y", "Ir", "Ir", "Ir", "Ir", "Ir", "Ir", "Y", "Y", "Y", "Y", "Y", "Y", "Ir", "Ir", "Ir", "Ir", "Ir", "Ir", "Y", "Y", "Y", "Y", "Y", "Y", "Ir", "Ir", "Ir", "Ir", "Ir", "Ir", "Y", "Y", "Y", "Y", "Y", "Y"], "cartesian_positions_angstrom": [[1.231, 6.759, -15.431], [-1.876, 8.968, -15.39], [-0.992, 3.697, -15.32], [-6.637, 7.752, -15.294], [-3.964, 5.664, -15.037], [-4.575, 10.719, -15.114], [-0.733, 1.427, -13.69], [-2.007, 5.098, -13.567], [-4.194, 8.161, -13.66], [-6.336, 5.259, -13.507], [0.28, 8.652, -13.536], [1.143, 4.596, -13.548], [-6.595, 7.924, -11.998], [-2.068, 8.702, -11.91], [1.52, 7.083, -11.412], [-1.556, 6.131, -10.992], [-0.199, 1.332, -9.989], [-4.128, 5.099, -9.54], [-4.036, 10.55, -9.26], [-0.139, 4.298, -9.327], [-6.03, 9.0, -9.484], [-1.875, 9.154, -9.322], [-2.619, 3.027, -9.293], [-0.034, 5.772, -7.296], [-4.113, 5.982, -7.253], [-4.145, 11.817, -7.17], [-1.985, 7.33, -7.357], [2.001, 7.233, -7.309], [-6.24, 7.332, -7.358], [-4.154, 4.557, -5.193], [-2.077, 8.88, -5.193], [-4.154, 10.478, -5.193], [-6.231, 8.88, -5.193], [0.0, 4.557, -5.193], [-2.077, 2.96, -5.193], [-4.154, 5.92, -3.116], [-2.077, 7.283, -3.116], [-8.308, 5.92, -3.116], [-6.231, 7.283, -3.116], [0.0, 5.92, -3.116], [2.077, 7.283, -3.116], [-4.154, 4.557, -1.038], [-2.077, 8.88, -1.038], [-4.154, 10.478, -1.038], [-6.231, 8.88, -1.038], [0.0, 4.557, -1.038], [-2.077, 2.96, -1.038], [-4.154, 5.92, 1.038], [-2.077, 7.283, 1.038], [-8.308, 5.92, 1.038], [-6.231, 7.283, 1.038], [-0.0, 5.92, 1.038], [2.077, 7.283, 1.038], [-4.154, 4.557, 3.116], [-2.077, 8.88, 3.116], [-4.154, 10.478, 3.116], [-6.231, 8.88, 3.116], [0.0, 4.557, 3.116], [-2.077, 2.96, 3.116], [-4.154, 5.92, 5.193], [-2.077, 7.283, 5.193], [-8.308, 5.92, 5.193], [-6.231, 7.283, 5.193], [-0.0, 5.92, 5.193], [2.077, 7.283, 5.193], [-0.004, 4.463, 7.21], [-4.158, 4.575, 7.243], [-4.162, 10.45, 7.277], [-2.064, 8.886, 7.285], [-2.136, 2.94, 7.282], [-6.204, 8.812, 7.334], [-0.095, 6.142, 8.907], [-4.108, 5.945, 9.27], [-4.155, 11.769, 9.345], [2.048, 7.191, 9.371], [-6.246, 7.253, 9.464], [-2.062, 7.409, 9.541], [-4.107, 4.596, 11.285], [-4.377, 10.651, 11.514], [-2.378, 2.66, 11.558], [-6.087, 8.648, 11.71], [-1.919, 6.179, 12.093], [-0.173, 3.837, 12.553], [-2.127, 10.06, 12.827], [0.094, 7.857, 13.598], [-4.377, 7.233, 13.631], [3.266, 5.874, 13.782], [-1.383, 2.534, 15.074], [0.652, 5.381, 15.081], [-4.136, 4.584, 15.214], [-6.828, 6.576, 15.25], [-4.761, 9.533, 15.408], [-2.062, 7.6, 15.435], [-1.733, 5.029, 16.784], [1.065, 3.054, 16.833], [0.422, 8.018, 16.87], [-2.347, 10.06, 16.927], [3.124, 6.111, 16.886], [-4.455, 6.994, 16.99], [-4.806, 9.511, 18.641], [-2.022, 7.525, 18.661], [0.722, 5.551, 18.503], [-6.891, 6.552, 18.602], [-4.1, 4.556, 18.627], [-1.358, 2.594, 18.522], [3.14, 6.055, 20.239], [-2.371, 9.99, 20.293], [0.386, 8.018, 20.291], [1.072, 3.097, 20.228], [-4.442, 7.029, 20.291], [-1.693, 5.065, 20.239], [-4.796, 9.492, 21.937], [-2.032, 7.524, 21.978], [0.724, 5.557, 21.87], [-6.867, 6.536, 21.913], [-4.108, 4.568, 22.038], [-1.351, 2.607, 21.891], [3.173, 6.073, 23.508], [-2.368, 10.01, 23.647], [0.404, 8.027, 23.642], [1.078, 3.056, 23.54], [-4.458, 7.014, 23.615], [-1.721, 5.067, 23.603], [-4.837, 9.544, 25.238], [-2.042, 7.55, 25.28], [0.783, 5.52, 25.141], [-6.907, 6.534, 25.237], [-4.114, 4.612, 25.6], [-1.322, 2.578, 25.23]]}, "structure_relaxed_in_r2scan": {"lattice_angstrom": [[4.154, 5.92, 0.0], [-8.308, 5.92, 0.0], [-2.803, -1.763, 42.372]], "species": ["Ir", "Ir", "Ir", "Ir", "Ir", "Ir", "Y", "As", "Y", "Y", "Y", "Y", "As", "As", "As", "Y", "Y", "As", "As", "As", "In", "In", "In", "Ga", "Ga", "Ga", "As", "As", "As", "As", "In", "As", "In", "As", "In", "Ga", "As", "Ga", "As", "Ga", "As", "As", "In", "As", "In", "As", "In", "Ga", "As", "Ga", "As", "Ga", "As", "As", "In", "As", "In", "As", "In", "Ga", "As", "Ga", "As", "Ga", "As", "As", "As", "As", "In", "In", "In", "Ga", "Ga", "Ga", "As", "As", "As", "As", "As", "In", "In", "Y", "As", "In", "As", "As", "As", "Y", "Y", "Y", "Y", "Y", "Y", "Ir", "Ir", "Ir", "Ir", "Ir", "Ir", "Y", "Y", "Y", "Y", "Y", "Y", "Ir", "Ir", "Ir", "Ir", "Ir", "Ir", "Y", "Y", "Y", "Y", "Y", "Y", "Ir", "Ir", "Ir", "Ir", "Ir", "Ir", "Y", "Y", "Y", "Y", "Y", "Y"], "cartesian_positions_angstrom": [[1.29, 6.79, -15.503], [-1.807, 8.996, -15.452], [-0.764, 3.739, -15.372], [-6.566, 7.786, -15.423], [-3.969, 5.934, -15.169], [-4.472, 10.794, -15.262], [-0.662, 1.496, -13.749], [-2.155, 4.958, -13.708], [-4.16, 8.303, -13.727], [-6.237, 5.286, -13.606], [0.209, 8.495, -13.518], [1.258, 4.658, -13.635], [-6.533, 7.964, -12.056], [-2.091, 8.679, -11.865], [1.565, 7.048, -11.424], [-1.695, 6.02, -11.14], [-0.154, 1.325, -10.062], [-4.166, 5.027, -9.512], [-4.053, 10.556, -9.22], [-0.164, 4.338, -9.349], [-6.042, 9.005, -9.538], [-1.925, 9.097, -9.311], [-2.587, 3.005, -9.322], [-0.051, 5.776, -7.318], [-4.132, 5.98, -7.264], [-4.161, 11.842, -7.162], [-2.01, 7.326, -7.311], [1.995, 7.239, -7.296], [-6.253, 7.35, -7.348], [-4.154, 4.557, -5.193], [-2.077, 8.88, -5.193], [-4.154, 10.478, -5.193], [-6.231, 8.88, -5.193], [0.0, 4.557, -5.193], [-2.077, 2.96, -5.193], [-4.154, 5.92, -3.116], [-2.077, 7.283, -3.116], [-8.308, 5.92, -3.116], [-6.231, 7.283, -3.116], [0.0, 5.92, -3.116], [2.077, 7.283, -3.116], [-4.154, 4.557, -1.038], [-2.077, 8.88, -1.038], [-4.154, 10.478, -1.038], [-6.231, 8.88, -1.038], [0.0, 4.557, -1.038], [-2.077, 2.96, -1.038], [-4.154, 5.92, 1.038], [-2.077, 7.283, 1.038], [-8.308, 5.92, 1.038], [-6.231, 7.283, 1.038], [0.0, 5.92, 1.038], [2.077, 7.283, 1.038], [-4.154, 4.557, 3.116], [-2.077, 8.88, 3.116], [-4.154, 10.478, 3.116], [-6.231, 8.88, 3.116], [0.0, 4.557, 3.116], [-2.077, 2.96, 3.116], [-4.154, 5.92, 5.193], [-2.077, 7.283, 5.193], [-8.308, 5.92, 5.193], [-6.231, 7.283, 5.193], [0.0, 5.92, 5.193], [2.077, 7.283, 5.193], [0.005, 4.474, 7.19], [-4.154, 4.581, 7.223], [-4.147, 10.444, 7.222], [-2.054, 8.883, 7.288], [-2.128, 2.954, 7.288], [-6.194, 8.818, 7.34], [-0.061, 6.187, 8.881], [-4.09, 5.956, 9.263], [-4.108, 11.729, 9.306], [2.105, 7.19, 9.321], [-6.224, 7.252, 9.428], [-2.056, 7.425, 9.521], [-4.13, 4.536, 11.195], [-4.389, 10.721, 11.463], [-2.372, 2.623, 11.543], [-6.046, 8.686, 11.677], [-1.951, 6.119, 12.053], [-0.159, 3.807, 12.553], [-2.152, 10.151, 12.8], [0.068, 7.827, 13.496], [-4.355, 7.266, 13.499], [3.238, 5.912, 13.957], [-1.453, 2.534, 15.08], [0.621, 5.373, 15.08], [-4.178, 4.577, 15.214], [-6.795, 6.589, 15.252], [-4.731, 9.496, 15.394], [-2.053, 7.588, 15.396], [-1.757, 5.041, 16.846], [1.062, 3.051, 16.87], [0.399, 8.054, 16.934], [-2.345, 10.027, 16.988], [3.127, 6.09, 16.91], [-4.451, 6.975, 17.037], [-4.821, 9.505, 18.683], [-2.028, 7.517, 18.716], [0.712, 5.546, 18.539], [-6.898, 6.552, 18.646], [-4.104, 4.553, 18.685], [-1.362, 2.595, 18.56], [3.132, 6.055, 20.27], [-2.382, 9.987, 20.334], [0.385, 8.006, 20.327], [1.064, 3.095, 20.285], [-4.446, 7.034, 20.348], [-1.7, 5.064, 20.312], [-4.799, 9.49, 21.996], [-2.033, 7.528, 22.078], [0.715, 5.559, 21.93], [-6.872, 6.536, 21.974], [-4.118, 4.562, 22.111], [-1.362, 2.605, 21.948], [3.165, 6.063, 23.574], [-2.366, 9.993, 23.72], [0.378, 8.037, 23.711], [1.075, 3.071, 23.591], [-4.452, 7.002, 23.714], [-1.724, 5.075, 23.696], [-4.836, 9.517, 25.322], [-2.038, 7.565, 25.468], [0.761, 5.534, 25.236], [-6.916, 6.53, 25.301], [-4.115, 4.605, 25.669], [-1.31, 2.589, 25.285]]}}], "notes_on_the_results": {"notes": ["in cells 1 and 2 the two interfaces together are rich in the semiconductor's anions, as the search could choose among a face's endings and add atoms; a real contact with fewer to draw on could have another barrier", "at electron barriers under 0.17 eV the Fermi level is inside r²SCAN's own conduction band, whose electrons may hold the barrier up", "in all of its cells the two crystals have mixed, so the interface isn't abrupt: the barrier there is that of the mixed layer found, and not of the contact's own crystal and face, and the interface energy includes the heat of that reaction, as far as this thin cell and short search let it go", "the search could add or remove atoms at the chemical potentials given, as if from a reservoir, and the interface energy includes what that gained; had the two crystals been their only source, with pure elements left over or the alloy's proportions shifted, the same cells would give 0.63 J/m², or less if those elements reacted in turn", "the calculated gap is 0.2 to 0.4 eV narrower than the measured one"]}, "run_times": ["structure search with the learned potential PET-MAD, 2 runs (82 to 129 atoms): 270 to 564 s each on 16 vCPUs (AMD EPYC, Intel Xeon).", "r²SCAN relaxation of a contact's cell in our DFT code (82 atoms): 66 s on 16 vCPUs (Intel Xeon).", "r²SCAN single point of a contact's cell in our DFT code (82 atoms): 130 s on 16 vCPUs (Intel Xeon).", "r²SCAN single point of the bulk semiconductor in our DFT code (4 atoms): 14 s on 16 vCPUs (Intel Xeon).", "r²SCAN single points of the bulk references in our DFT code, 4 runs (1 to 4 atoms): 3 to 9 s each on 8 vCPUs (AMD EPYC).", "r²SCAN single points of the bulk references in our DFT code, 3 runs (1 to 4 atoms): 5 to 7 s each on 16 vCPUs (AMD EPYC).", "r²SCAN relaxation of a contact's cell in our DFT code (129 atoms): 138 s on 32 vCPUs (AMD EPYC).", "r²SCAN single point of a contact's cell in our DFT code (129 atoms): 152 s on 32 vCPUs (AMD EPYC)."]}